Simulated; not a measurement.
{"formula": "Ca2ZnIrO6", "space_group": "C2/m", "property": "magnetic ground state among collinear orders", "method": {"name": "r²SCAN", "program": "dft", "known_error": "On insulators without a U in our tests, it told rightly whether a magnet has a net moment or is an antiferromagnet in 124 of 135, missed measured ordered moments by 0.4 μB on average, and gave an order to 9 of 22 that really have none. Its competing phases and elements may have used any of our builds. Put on one zero, their energies agreed within 0.13 meV per atom in nine of ten, but about one magnetic run in fifty ended in another state."}, "notes": ["The moments are spins alone, and a site's is that within a sphere whose radius is about 0.4 of its atom's shortest bond. That holds only a third to three quarters of a 4d or 5d ion's spin.", "A label such as O1 counts that element's sites, in the structure's order.", "The values with spin–orbit coupling rest on a further run, with no atom moved and the spins started along c. All the others leave it out.", "With spin–orbit coupling a gap in r²SCAN is usually too narrow, so it needn't be nearer the real one than the gap without.", "The magnetic orders were compared without spin–orbit coupling, which is strong on Ir, and can change which is lowest."], "caution": "Some of these results are doubtful; see the notes after them.", "structure": {"cell": {"a": 9.444, "b": 5.451, "c": 5.508, "beta": 124.85}, "sites": [["Ca", "4i", 0.2491, 0, 0.7315], ["Zn", "2a", 0, 0, 0], ["Ir", "2d", 0, 0.5, 0.5], ["O", "4i", 0.2627, 0, 0.1623], ["O", "8j", 0.0564, 0.2545, 0.3165]], "relaxed_in": "r²SCAN", "starting_structure": "a calculated one from the Alexandria database"}, "values": {"magnetic_order": "antiferromagnetic", "kind_of_order_is_decided_in_this_method": true, "net_moment_μB_per_formula_unit": 0.0, "site_moments_μB": {"Ir": [1.13, -1.13], "O1": [0.19, -0.19], "O2": [0.15, -0.15]}, "with_spin_orbit": {"sizes_of_spin_moments_μB": {"Ir": 1.06, "O": 0.16}}, "without_it_on_the_same_k_points": {"sizes_of_spin_moments_μB": {"Ir": 1.13, "O": 0.17}}, "list_of_orders": [{"order": "the ground state's order (spins opposed in 2/3 of the Ir–Ir pairs at 5.46 Å and 2/3 at 5.51 Å)", "energy_meV_per_magnetic_atom": -45}, {"order": "spins opposed in 2/3 of the Ir–Ir pairs at 5.46 Å and 1/3 at 5.51 Å", "energy_meV_per_magnetic_atom": -39}, {"order": "spins opposed in none of the Ir–Ir pairs at 5.46 Å and all at 5.51 Å", "energy_meV_per_magnetic_atom": -27}, {"order": "parallel spins", "energy_meV_per_magnetic_atom": 0}]}, "ground_state": {"method": "r²SCAN", "program": "dft", "energy_above_hull_meV_per_atom": 14}, "notes_on_the_results": {"notes": ["By their coarse meshes of k-points, the list's energies can be several meV off.", "Spins are opposed in 2/3 of the Ir–Ir pairs at 5.45 Å and in 2/3 at 5.51 Å. The spins form alternating (1 1 −1) layers, 3.9 Å apart.", "This is the lowest state found from seven collinear starts. The list's distances and energies, per Ir, are from rougher runs with fewer k-points, on the structure relaxed from parallel spins. With the two compared states relaxed and with the full k-points, this state lies 46 meV per Ir below parallel spins. The list leaves out further states, from −28 up.", "Without a U, the gap in r²SCAN of a compound with moments on an open d shell can be several times too narrow."]}}